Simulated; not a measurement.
{"defect": "a dangling bond on As, backed by two Ga and one In", "passivant": "Cl", "place": "1.0 Å into the In₀.₅Ga₀.₅As from interface 2, the lower (110) face of In₀.₅Ga₀.₅As under Al₂O₃", "stack": "Al₂O₃ on In₀.₅Ga₀.₅As(110)", "series": ["one dangling bond's passivants (at H120, a dangling bond on As, backed by two Ga and one In) in a stack of Al₂O₃ on In₀.₅Ga₀.₅As(110), by the passivant", "Cl on the dangling bonds in a stack of Al₂O₃ on In₀.₅Ga₀.₅As(110)"], "model": "The clean cell has 262 atoms and is 11.8 × 12.5 Å in the plane. It repeats 18 Å of In₀.₅Ga₀.₅As and 12 Å of amorphous Al₂O₃, with no vacuum. The cell is a periodic stack of 18 Å of In₀.₅Ga₀.₅As(110), at its own r²SCAN lattice in the plane, and 12 Å of amorphous Al₂O₃, of about 3.2 g/cm³. The alloy is ordered, with In and Ga in alternate (110) planes, and Ga in the outer ones. The channel's two faces have 8 Ga–O, 4 As–Al, 2 Ga–H and 2 As–H bonds. The film has just enough oxygen to close every shell. The learned potentials NEP89 and PET-MAD melted the film and cooled it over about 110 ps, with restraints that kept the faces' chosen bonds, the layers and a small dipole, and kept it from crystallising. It was chosen from several such quenches for a clean gap and a weak field in the channel, in r²SCAN. r²SCAN made and undid 12 defects in it, to let it settle, and relaxed its atoms and its period. A real interface has many local structures, and this is only one model. Its faces' As was allowed to bond to the film's metal but not to O, which sets a large dipole. Six As and two Ga atoms there are threefold. In HSE06 the film's bands, and probably its defects' levels with them, lie 1.5 eV lower against the channel than on a cation-terminated (001) face, and the barrier for electrons is 1.2 eV in place of 2.8. Measured barriers are nearer the latter.", "method": "Plane-wave PAW DFT in our DFT code, with waves that fade out about a cutoff of 510 eV and end at 561, the one k-point (¼, ¼, ¼) and 0.01 eV of Gaussian smearing. The meta-GGA r²SCAN and the screened hybrid HSE06 each relaxed all the atoms, at a fixed lattice. The learned potential PET-MAD, which knows no charge, relaxed 12 starts of the bare defect and 82 with the passivant, and proposed their forms. Rough neutral single points, and then the relaxed states' orbitals, suggested which charges could be stable with the Fermi level between about -1.6 and 2.2 eV on HSE06's scale below. No charge past ±4 was tried, nor past ±2 in a cell that differs from the clean one only by an O atom or an added H. r²SCAN relaxed the likeliest forms, and any that were built by rule, with the charge 0 or −1 when bare and 0, −1 or −2 with the passivant. In each charge that the passivated one held, it also relaxed any new form among the lowest two that another learned potential found from those forms and 32 or more distortions. For the passivated defect that search had two rounds, whose starts and forms are counted together, repeats included. The second had more and other distortions, and handed up to twice as many forms to r²SCAN. HSE06 relaxed the lowest of them, and further starts. Each charge's lowest state was then solved again with a free spin and a search for lower electronic states. A charge counts only if it stays at the defect, and its periodic images are removed by this study's own solution of Komsa and Pasquarello's model for layered dielectrics. The single points are only of the charges that HSE06 holds. So small a cell can't show a shallow level. A layer's band edges are calculated apart, in the same functional on a k-mesh, and lined up by the potential at its inner atoms. They are the bulk material's, and lack a thin layer's confinement, though a monolayer's are those of the lone sheet. A crystal's have r²SCAN's shift from spin–orbit coupling, which nothing else has, and a glass's lie in the tails of its bands. No energy has vibrations or temperature.", "known_errors": "Against 10 measured activation energies of H₂'s reaction with dangling bonds and of the H's loss, with zero-point terms, HSE06 was 0.35 eV off on average (16% of their size). That missed our marks, but beat predicting no change between like cases. The others' mean misses were: HISS 0.36 eV (17%), r²SCAN 0.39 eV (18%). At the Si and Ge of a channel, its barriers counted from H₂ in the gas were on average 0.33 eV too low (21%), and its energies to free an H atom 0.48 eV too high (18%). Some of the measured barriers count from H₂ dissolved in the oxide, which could move that first error by 0.1 eV (6%) either way. Those are all in Si, SiGe, SiC or SiO₂, and no other material's, passivant's or step's energy was checked. r²SCAN's anharmonic X–H stretches were on average 2.6% from 12 measured ones, some of them on free surfaces. That failed our check, as it did no better between like cases than predicting no change. Against 10 measured levels of dangling bonds at Si and SiC under SiO₂, HSE06 was 0.58 eV off on average (28% of the gap). That failed our check, as it did no better between like cases than predicting no change. On Si its +1/0 levels were on average 0.31 eV too low (28%), and its 0/−1 levels 0.13 eV too high (12%). On SiC those of a C adatom over a second-layer C, which may not be the measured centre, were 2.01 eV too high (62%). Against 46 measured levels of main-group defects in bulk crystals, placed in the middle of such stacks' channels, HSE06 gave a value for 43, and was 0.13 eV off on average (7% of the gap). That missed our marks, but beat predicting no change between like cases. Against 24 measured levels of transition metals placed likewise, HSE06 was 0.18 eV off on average (13% of the gap). That passed our check. Against 9 measured levels in insulators, which are less surely assigned, HSE06 gave a value for 7, and was 0.54 eV off on average (8% of the insulator's calculated gap), mostly too low. That missed our marks, but beat predicting no change between like cases. Against 36 measured valence offsets at insulators, HSE06 was 0.73 eV off on average (36% of their size), mostly too low. That missed our marks, but beat predicting no change between like cases. HSE06's isotropic hyperfine couplings were a median of 22% from 9 measured ones. That missed our marks, but beat predicting no change between like cases. This stack's HSE06 barrier for holes from In₀.₅Ga₀.₅As into amorphous Al₂O₃, as a mean over its interfaces, is 1.04 eV (39%) over one laboratory's measurement. This stack's HSE06 barrier for electrons from the valence edge of In₀.₅Ga₀.₅As into amorphous Al₂O₃, as a mean over its interfaces, is 1.63 eV (48%) under the median of 2 laboratories' measurements. A 4×4 k-mesh moved r²SCAN's formation energies of seven defects by up to 0.03 eV (about 1%) in a stack on Si that is 12 Å wide, and a Si vacancy's by 0.18 eV (about 5%) in one of 11 Å. The search for forms had one round unless the method says two, and it can miss a lower one, above all in a glass. After one round, a harder search put some charge over 0.1 eV lower in r²SCAN in 18 of 70 random defects, by 0.55 eV on average (19% of those formation energies) and up to 1.3. After two, a third round did so in 8 of 50 others, by 0.47 eV on average (23% of those formation energies) and up to 1.0. A state with fewer than two unpaired electrons had our DFT code's light search for lower electronic states, and its standard one lowered none of 180 such states. In 139 defects, VASP's r²SCAN levels on the same structures differed by 0.02 eV on average (0.8% of the first layer's HSE06 gap). In 73 cases drawn at random, a wider search from another seed found a passivated form over 0.1 eV lower in r²SCAN for 21, by up to 3.44 eV (74% of its binding energy). In 69 cases, VASP's r²SCAN binding energy on the same structures differed by 0.03 eV on average (0.5%).", "notes": ["The stack was built round an H atom at this site, so a larger passivant may have less room than one that was there as the insulator grew.", "In each charge the search preferred forms in which the passivant stays as a cap on that atom. One with other bonds can be lower.", "In HSE06 the passivant isn't only a cap, as it also bonds to other atoms: in charge 0, Ga10. Such a charge's energies aren't those of one bond.", "In HSE06's charge −1 the passivant has left the defect's own atoms, and bonds to Ga10.", "In HSE06's charge −2 the passivant has left the defect's own atoms, and bonds to Ga10.", "Where a charge has rebonded, that goes into its binding and reaction energies too.", "At a level outside the gap of In₀.₅Ga₀.₅As, one of the two charges would in time give its carrier to those bands. It stays at the defect here, since this thin cell's gap is wider or its own atoms hold it.", "With the passivant: In HSE06's charge −1 and −2 every held start rebonded, so that the defect left the site at which it was made, or spread into the glass. A level to a charge that stayed includes that rearrangement, which needn't be undone when the carrier returns.", "With the passivant: In r²SCAN charge 0 lies 0.12 eV lower, by its relaxation alone, once the defect has moved to a site nearby, which isn't counted here."], "conventions": "Edges, levels and orbitals count from each functional's own valence edge of In₀.₅Ga₀.₅As, where that layer comes nearest to the bare defect. A built-in field makes that edge vary with depth, which moves any energy that changes the charge. A binding energy is what it takes to remove the passivant, and a reaction energy is negative where passivation gives energy off. An energy at an edge or at mid-gap has the Fermi level there in In₀.₅Ga₀.₅As, and each defect in its lowest held charge. Atoms keep their numbers in the clean stack, added ones follow those, and z runs across the layers. Each near atom is at its periodic image nearest the defect, so a bond may cross the cell's edge. An IAO charge is an atom's charge in our DFT code's intrinsic atomic orbitals.", "band_edges_eV": {"HSE06": {"In₀.₅Ga₀.₅As": {"valence": 0.0, "conduction": 0.52}, "amorphous Al₂O₃": {"valence": -3.28, "conduction": 2.15}}, "HISS": {"In₀.₅Ga₀.₅As": {"valence": 0.0, "conduction": 0.84}, "amorphous Al₂O₃": {"valence": -3.83, "conduction": 2.67}}, "TASK": {"In₀.₅Ga₀.₅As": {"valence": 0.0, "conduction": 0.83}, "amorphous Al₂O₃": {"valence": -2.86, "conduction": 3.25}}, "r²SCAN": {"In₀.₅Ga₀.₅As": {"valence": 0.0, "conduction": 0.19}, "amorphous Al₂O₃": {"valence": -2.64, "conduction": 1.74}}, "G₀W₀ from HSE06, in the bulk crystal, on HSE06's scale, with no like correction to the defect's levels": {"known_error": "G₀W₀'s edges aren't shown to be better than the hybrids'. It has no vertex terms or vibrations, its gap of Si is 1.41 eV, or 26% over the 1.12 measured at room temperature, and a start from r²SCAN made seven crystals' gaps 6 to 15% narrower.", "In₀.₅Ga₀.₅As": {"valence": -0.53, "conduction": 0.14}}}, "binding_energy_eV": {"against a free Cl atom": {"with both in charge 0": {"HSE06": 1.4, "HISS": 1.4}, "with both in charge −1": {"HSE06": 0.31, "HISS": 0.27, "r²SCAN": 0.49}, "at the valence edge": {"HSE06": 1.28, "HISS": 1.4, "r²SCAN": 1.21}, "at mid-gap": {"HSE06": 1.02, "HISS": 0.99, "r²SCAN": 1.11}, "at the conduction edge": {"HSE06": 0.76, "HISS": 0.57, "r²SCAN": 1.02}}}, "reaction_energy_at_mid-gap_eV": {"exchanging atoms with Cl₂ molecules": {"HSE06": 0.29, "HISS": 0.22, "r²SCAN": 0.18}, "from HCl, giving off 1/2 H₂": {"HSE06": 1.27, "HISS": 1.24, "r²SCAN": 1.15}}, "effect on the gap of In₀.₅Ga₀.₅As": {"bare, it has the charge −1 across the gap, as a fixed charge or an ionised acceptor; with the passivant, it is neutral across the gap": ["HSE06", "TASK", "r²SCAN"], "bare, it has a deep level in the gap; with the passivant, it is neutral across the gap": ["HISS"]}, "lowest_held_charges_as_the_Fermi_level_rises_through_that_gap": {"bare": {"HSE06": ["−1"], "HISS": ["0", "−1"], "TASK": ["−1"], "r²SCAN": ["−1"]}, "passivated": {"HSE06": ["0"], "HISS": ["0"], "TASK": ["0"], "r²SCAN": ["0"]}}, "charge_transition_levels_eV": {"bare": {"0/−1": {"HSE06": -0.12, "HISS": 0.01, "TASK": -0.2}}, "passivated": {"0/−1, which are never the lowest together in HSE06": {"HSE06": 0.97, "HISS": 1.14, "TASK": 0.86, "r²SCAN": 0.72}, "0/−2": {"HSE06": 0.94, "HISS": 1.12, "TASK": 0.83, "r²SCAN": 0.7}, "−1/−2, which are never the lowest together in HSE06": {"HSE06": 0.92, "HISS": 1.11, "TASK": 0.81, "r²SCAN": 0.69}}}, "agreement_of_the_functionals": {"spread_of_the_binding_energy_at_mid-gap": "0.12 eV, or 12% of HSE06's binding energy", "all_give_the_reaction_with_the_elements_one_sign": true}, "bare_at_mid-gap_in_HSE06": [{"charge": "−1", "net_spin_moment_mu_B": 0, "atoms": [{"atom": "As9", "bonds_angstrom": {"Ga8": 2.411, "Ga10": 2.484, "In19": 2.593}, "bond_angles_degrees": [100.0, 101.8, 107.8], "iao_charge": -0.26, "iao_charge_in_the_clean_stack": -0.12}], "largest_move_of_a_host_atom_angstrom": {"within 5 Å": 0.5, "beyond": 0.1}, "included_correction_for_periodic_images_eV": 0.06}], "passivated_in_HSE06": [{"charge": "0", "net_spin_moment_mu_B": 0, "atoms": [{"atom": "Cl263", "bonds_angstrom": {"As9": 2.239, "Ga10": 2.311}, "bond_angles_degrees": [130.4], "iao_charge": -0.04}, {"atom": "As9", "bonds_angstrom": {"Cl263": 2.239, "Ga8": 2.414, "In19": 2.641}, "bond_angles_degrees": [82.1, 86.2, 101.1], "iao_charge": 0.06, "iao_charge_in_the_clean_stack": -0.12}, {"atom": "Ga8", "bonds_angstrom": {"As7": 2.387, "As9": 2.414, "As20": 2.422}, "bond_angles_degrees": [104.8, 122.3, 131.9], "iao_charge": 0.24, "iao_charge_in_the_clean_stack": 0.37}, {"atom": "O170", "bonds_angstrom": {"Al253": 1.696, "Al152": 1.734}, "bond_angles_degrees": [116.0], "iao_charge": -0.95, "iao_charge_in_the_clean_stack": -0.86}, {"atom": "Ga10", "bonds_angstrom": {"O121": 1.993, "Cl263": 2.311, "As12": 2.381, "As22": 2.438}, "bond_angles_degrees": [78.4, 97.8, 101.1, 112.2, 116.3, 139.7], "iao_charge": 0.41, "iao_charge_in_the_clean_stack": 0.32}], "new_bonds_angstrom": {"As9–Cl263": 2.24, "Ga10–Cl263": 2.31}, "broken_bonds_angstrom": {"Ga8–O170": 3.32, "As9–Ga10": 4.13}, "largest_move_of_a_host_atom_angstrom": {"within 5 Å": 1.21, "beyond": 0.28}, "included_correction_for_periodic_images_eV": 0.0, "near_atoms_angstrom": {"As9": [-0.83, 0.63, -0.4], "Cl263": [0.83, -0.63, 0.4], "Ga8": [0.64, 2.42, 0.31], "In19": [-2.09, 0.09, 1.85], "O170": [2.43, 0.69, -1.89], "Ga10": [1.37, -2.84, -0.02], "O133": [0.66, -0.88, -3.3], "Al143": [-0.46, 0.5, -3.5], "Al152": [2.38, -0.9, -2.56], "As20": [2.49, 2.04, 1.82], "O228": [-2.15, 0.02, -3.08], "O119": [-0.41, 2.19, -3.04], "As31": [-0.28, -0.09, 3.76], "O121": [2.25, -2.57, -1.79], "As22": [2.73, -2.38, 1.94], "As12": [-0.54, -4.13, -0.65], "In13": [4.05, -0.11, 1.59], "Al253": [2.66, 1.96, -2.99], "As7": [-0.43, 4.42, -0.45], "Ga36": [1.09, -2.2, 3.83], "Al221": [-1.51, 3.52, -2.51], "O207": [-2.98, 2.69, -2.26]}}, {"charge": "−1", "net_spin_moment_mu_B": 1, "atoms": [{"atom": "Cl263", "bonds_angstrom": {"Ga10": 2.209}, "iao_charge": -0.23}, {"atom": "As9", "bonds_angstrom": {"Ga8": 2.388, "In19": 2.542}, "bond_angles_degrees": [102.9], "iao_charge": -0.11, "iao_charge_in_the_clean_stack": -0.12}, {"atom": "Ga8", "bonds_angstrom": {"As9": 2.388, "As20": 2.419, "As7": 2.425}, "bond_angles_degrees": [89.1, 126.3, 140.7], "iao_charge": 0.22, "iao_charge_in_the_clean_stack": 0.37}, {"atom": "O170", "bonds_angstrom": {"Al253": 1.684, "Al152": 1.729}, "bond_angles_degrees": [118.1], "iao_charge": -0.96, "iao_charge_in_the_clean_stack": -0.86}, {"atom": "Ga10", "bonds_angstrom": {"O121": 2.024, "Cl263": 2.209, "As12": 2.394, "As22": 2.423}, "bond_angles_degrees": [91.4, 100.2, 104.1, 107.1, 112.6, 133.3], "iao_charge": 0.41, "iao_charge_in_the_clean_stack": 0.32}], "new_bonds_angstrom": {"Ga10–Cl263": 2.21, "H110–Al204": 1.94}, "broken_bonds_angstrom": {"Ga8–O170": 3.48, "As9–Ga10": 4.91}, "largest_move_of_a_host_atom_angstrom": {"within 5 Å": 2.22, "beyond": 1.09}, "hirshfeld_spins": {"As9": 0.48, "As14": 0.08}, "hyperfine_couplings_MHz": [{"atom": "As14", "isotope": "As-75", "isotropic": 332.6, "principal_values": [305.8, 314.0, 378.2]}, {"atom": "As9", "isotope": "As-75", "isotropic": -13.1, "principal_values": [-198.8, -195.9, 355.4]}, {"atom": "Ga28", "isotope": "Ga-69", "isotropic": 217.7, "principal_values": [195.8, 196.6, 260.8]}, {"atom": "Cl263", "isotope": "Cl-35", "isotropic": 93.5, "principal_values": [87.4, 87.8, 105.3]}], "localised_orbitals": [{"eV": 0.34, "spin": "up", "filling": 1.0, "share_on_the_near_atoms": 0.69, "largest_shares": {"As9": 0.35, "As14": 0.11, "Ga28": 0.07}}, {"eV": 1.45, "spin": "down", "filling": 0.0, "share_on_the_near_atoms": 0.64, "largest_shares": {"As9": 0.28, "Ga8": 0.08, "As14": 0.07, "As7": 0.06}}], "included_correction_for_periodic_images_eV": 0.07}, {"charge": "−2", "net_spin_moment_mu_B": 0, "atoms": [{"atom": "Cl263", "bonds_angstrom": {"Ga10": 2.192}, "iao_charge": -0.25}, {"atom": "As9", "bonds_angstrom": {"Ga8": 2.356, "In19": 2.567, "In24": 2.689}, "bond_angles_degrees": [78.7, 94.4, 106.9], "iao_charge": -0.23, "iao_charge_in_the_clean_stack": -0.12}, {"atom": "Ga8", "bonds_angstrom": {"As9": 2.356, "As20": 2.42, "As7": 2.434}, "bond_angles_degrees": [86.7, 125.3, 138.7], "iao_charge": 0.21, "iao_charge_in_the_clean_stack": 0.37}, {"atom": "O170", "bonds_angstrom": {"Al253": 1.688, "Al152": 1.727}, "bond_angles_degrees": [116.4], "iao_charge": -0.95, "iao_charge_in_the_clean_stack": -0.86}, {"atom": "Ga10", "bonds_angstrom": {"O121": 2.043, "Cl263": 2.192, "As12": 2.389, "As22": 2.423}, "bond_angles_degrees": [93.4, 102.6, 104.5, 106.2, 111.3, 132.1], "iao_charge": 0.41, "iao_charge_in_the_clean_stack": 0.32}], "new_bonds_angstrom": {"As9–In24": 2.69, "Ga10–Cl263": 2.19, "H110–Al204": 1.92}, "broken_bonds_angstrom": {"Ga8–O170": 3.32, "As9–Ga10": 5.12}, "largest_move_of_a_host_atom_angstrom": {"within 5 Å": 2.46, "beyond": 1.11}, "localised_orbitals": [{"eV": 0.61, "spin": "both", "filling": 1.0, "share_on_the_near_atoms": 0.69, "largest_shares": {"As9": 0.23, "As14": 0.15, "As7": 0.15, "Ga28": 0.06}}], "included_correction_for_periodic_images_eV": 0.26}], "higher_forms_with_the_passivant": {"charge 0": {"r²SCAN": [{"eV_higher": 0.99, "net_spin_moment_mu_B": 0, "new_bonds_angstrom": {"As9–Cl263": 2.21, "In19–Cl263": 2.51, "H110–Al204": 1.93}, "broken_bonds_angstrom": {"As9–In19": 4.17}}]}, "charge −1": {"r²SCAN": [{"eV_higher": 0.06, "net_spin_moment_mu_B": 1, "new_bonds_angstrom": {"Ga10–Cl263": 2.21}, "broken_bonds_angstrom": {"Ga8–O170": 3.43, "As9–Ga10": 4.92}}]}}, "binding_energy_in_a_second_code_eV": {"about": "r²SCAN single points on the same structures, against a free Cl atom, with both cells in charge −1 and no correction for their images.", "VASP 6.6.1": 0.42, "our DFT code": 0.49}, "run_times": ["r²SCAN relaxation in our DFT code, 2 runs (261 to 262 atoms): 150 to 193 s each on 16 vCPUs (AMD EPYC).", "search of the defect's forms with the learned potential PET-MAD, 3 runs (261 to 262 atoms): 120 to 692 s each on 16 vCPUs (AMD EPYC, Intel Xeon).", "r²SCAN single point with a search for lower states in our DFT code, 2 runs (261 to 262 atoms): 126 to 340 s each on 32 vCPUs (AMD EPYC, AMD EPYC 9755).", "r²SCAN rough single points on the proposed forms in our DFT code, 5 runs (261 to 262 atoms): 94 to 249 s each on 16 vCPUs (AMD EPYC, AMD EPYC 9755, Intel Xeon).", "r²SCAN relaxation in our DFT code (261 atoms): 179 s on 32 vCPUs (AMD EPYC).", "HSE06 relaxation in our DFT code (262 atoms): 30 s on one H200.", "HSE06 single point with a search for lower states in our DFT code (262 atoms): 59 s on one H200.", "HSE06 relaxation in our DFT code, 3 runs (261 atoms): 530 to 1,628 s each on 32 vCPUs (Intel Xeon).", "HSE06 single point with a search for lower states in our DFT code, 2 runs (261 atoms): 1,149 to 1,271 s each on 60 vCPUs (Intel Xeon).", "HISS single point with a search for lower states in our DFT code, 6 runs (261 to 262 atoms): 71 to 91 s each on one H100.", "TASK single point with a search for lower states in our DFT code, 3 runs (261 to 262 atoms): 118 to 322 s each on 32 vCPUs (AMD EPYC, AMD EPYC 9755, Intel Xeon).", "r²SCAN relaxation in our DFT code, 14 runs (262 atoms): 17 to 59 s each on one H100.", "relaxations with a learned potential, and not DFT, 6 runs (262 atoms): 8 to 11 s each on one shared H100.", "r²SCAN single point with a search for lower states in our DFT code, 3 runs (262 atoms): 17 to 19 s each on one H100.", "HSE06 relaxation in our DFT code, 3 runs (262 atoms): 24 to 42 s each on one H100.", "HSE06 single point with a search for lower states in our DFT code, 3 runs (262 atoms): 56 to 64 s each on one H100.", "TASK single point with a search for lower states in our DFT code, 3 runs (262 atoms): 16 to 20 s each on one H100."]}